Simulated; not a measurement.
{"formula": "KGeON", "space_group": "Pca2_1", "property": "Seebeck coefficient against doping and temperature", "of": {"carriers": "electrons"}, "method": {"name": "Boltzmann equation at a constant relaxation time, on HSE06's bands with spin–orbit coupling, as our own script fitted them to its levels and r²SCAN's", "program": "The DFT code and BoltzTraP2 26.3.1", "known_error": "In our only tests with gaps over 1 eV in r²SCAN, on three oxides and TiCoSb, whose gaps reach 2.2 eV, it fell short of all 14 measured coefficients, typically by a third. Our checks add no k-points between the lines that a note describes, so a value can occasionally be off by several times what they show, above all where many bands cross near an edge, as in a supercell."}, "notes": ["Each mass is that of one parabolic band with as many electrons and the same conductivity or Seebeck coefficient.", "The values without an axis are for grains of all orientations side by side.", "While one sign of carrier conducts, the coefficient depends on how the relaxation time changes with energy, and not on its length. The second set of values has scattering in proportion to the density of states, which in doped crystals missed measurements by more, nearly always falling short, and sometimes had the wrong sign.", "The highest power factor is sought among the dopings of 10¹⁷ to 10²¹ per cm³ that give the coefficient the carriers' own sign, and leave the Fermi level within 0.5 eV of the gap.", "Doping only moves the Fermi level in the static crystal's bands, which is crude at 10²¹ per cm³. Phonon drag and polarons are left out, and whether the crystal can be so doped or so heated isn't calculated.", "The remaining notes are on the crystal's structure and ground state.", "The gap in r²SCAN is typically 20 to 30% too narrow, by our tests."], "caution": "Some of these results are doubtful; see the notes after them.", "structure": {"cell": {"a": 5.744, "b": 8.073, "c": 5.23}, "sites": [["K", "4a", 0.0461, 0.1372, 0], ["Ge", "4a", 0.091, 0.5949, 0.0302], ["O", "4a", 0.0295, 0.8044, 0.9964], ["N", "4a", 0.127, 0.5413, 0.3748]], "relaxed_in": "r²SCAN", "starting_structure": "a calculated one from the Materials Project"}, "values": {"net_doping_per_cm3": [1e+18, 1e+19, 1e+20, 1e+21], "seebeck_coefficient_microvolt_per_K": {"300 K": [-365, -178, -52, null], "600 K": [-455, -261, -99, null], "900 K": [-509, -313, -137, null]}, "seebeck_coefficient_with_scattering_by_density_of_states_microvolt_per_K": {"300 K": [-320, -139, -31, null], "600 K": [-407, -215, -63, null], "900 K": [-458, -263, -92, null]}, "seebeck_coefficient_by_axis_microvolt_per_K": {"a": {"300 K": [-365, -179, -53, null], "600 K": [-456, -262, -100, null], "900 K": [-511, -315, -139, null]}, "b": {"300 K": [-364, -177, -51, null], "600 K": [-453, -259, -95, null], "900 K": [-504, -308, -129, null]}, "c": {"300 K": [-365, -178, -52, null], "600 K": [-456, -262, -100, null], "900 K": [-510, -315, -139, null]}}, "conductivity_over_relaxation_time_1e18_per_ohm_m_s": {"300 K": [0.077, 0.76, 7.1, null], "600 K": [0.074, 0.73, 6.9, null], "900 K": [0.071, 0.71, 6.7, null]}, "conductivity_over_relaxation_time_by_axis_1e18_per_ohm_m_s": {"a": {"300 K": [0.079, 0.79, 7.4, null], "600 K": [0.077, 0.77, 7.3, null], "900 K": [0.075, 0.74, 7.1, null]}, "b": {"300 K": [0.058, 0.58, 5.2, null], "600 K": [0.056, 0.55, 5.1, null], "900 K": [0.053, 0.53, 4.9, null]}, "c": {"300 K": [0.092, 0.91, 8.5, null], "600 K": [0.089, 0.89, 8.4, null], "900 K": [0.086, 0.86, 8.2, null]}}, "fermi_level_above_the_conduction_band_bottom_eV": {"300 K": [-0.04, 0.03, 0.2, null], "600 K": [-0.14, -0.02, 0.19, null], "900 K": [-0.27, -0.08, 0.17, null]}, "conductivity_mass_in_electron_masses": {"300 K": [0.37, 0.37, 0.4, null], "600 K": [0.38, 0.38, 0.41, null], "900 K": [0.4, 0.4, 0.42, null]}, "seebeck_mass_in_electron_masses": {"300 K": [0.37, 0.37, 0.38, null], "600 K": [0.37, 0.37, 0.38, null], "900 K": [0.38, 0.38, 0.38, null]}, "highest_power_factor_over_relaxation_time_1e10_W_per_m_K2_s": {"300 K": 2.5, "600 K": 7.0, "900 K": 13}, "doping_at_that_power_factor_per_cm3": {"300 K": 2e+19, "600 K": 5e+19, "900 K": 1e+20}, "seebeck_coefficient_at_that_power_factor_microvolt_per_K": {"300 K": -135, "600 K": -135, "900 K": -137}, "gap_of_these_bands_eV": 4.47}, "ground_state": {"method": "r²SCAN", "program": "dft", "energy_above_hull_meV_per_atom": 0, "magnetic_order": "none"}, "notes_on_the_results": {"notes": ["The bands are r²SCAN's, corrected by a fit to HSE06's own levels at 38 k-points. Near the edges the fit misses a point that is left out of it by about 2 meV, on average.", "The bands have a gap of 4.47 eV, against a gap of 3.49 eV in r²SCAN with spin–orbit coupling.", "Within 0.3 eV of their bottom, the conduction bands have minima at Γ (one valley).", "The sums count the calculated bands' states within 1.2 eV of the band edges, with BoltzTraP2's limit on the Fermi function's argument (fd._FD_XMAX) set to 60. For the second set, our script finds the mean squared velocity at each energy in bins of 0.005 meV, on up to eight randomly shifted k-meshes.", "BoltzTraP2 interpolated the bands from 337 k-points that symmetry leaves distinct, and misses further points near the edges by about 1 meV. The crystal's lattice planes lie up to 8.1 Å apart, so each k-point near a band edge was put on a line of 12 across the zone, at right angles to those planes. As a check, the sums were repeated with lines of half as many, and with a Fourier series that is smoother from one line to the next, each time with other random shifts. That changes the given tables of Seebeck coefficients and conductivities by 1% or less, with a coefficient's size taken as at least 86 μV/K and at most 500.", "A null Seebeck coefficient at one doping is where the Fermi level would lie over 0.5 eV beyond the gap, which wasn't calculated."]}, "run_times": {"this_property": ["r²SCAN+SOC single point with band energies, 5 runs (16 atoms, 36 k-points): from 10 s (bands at 8 k-points) to 26 s (bands at 60 k-points) on 16 vCPUs (AMD EPYC), summing to 90 s.", "Gaussian-process model of a hybrid's correction to the bands, 3 runs: 1 to 2 s each on 4 vCPUs (AMD EPYC), summing to 4 s.", "HSE06+SOC single point with band energies, 2 runs (16 atoms, 18 k-points, light settings): 2.0 min (bands at 12 k-points) and 4.3 min (bands at 18 k-points) on 16 vCPUs.", "r²SCAN+SOC single point with band energies, 2 runs (16 atoms, 36 k-points): 55 s (bands at 112 k-points) and 72 s (bands at 113 k-points) on 16 vCPUs (Intel Xeon).", "BoltzTraP2, band interpolation and Boltzmann transport, 3 runs (16 atoms, 20 bands): from 23 s to 26 s (both of those: 337 irreducible k-points) on 4 vCPUs (AMD EPYC), summing to 73 s.", "BoltzTraP2, band interpolation and search for valleys (16 atoms, 20 bands, 118 irreducible k-points): 3 s on 4 vCPUs (AMD EPYC).", "Together these used 2.7 vCPU-hours."]}}